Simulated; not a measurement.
{"material": "amorphous SiO₂/largely crystalline HfO₂ with an oxide layer of 50% Y and 50% Zr", "family": "dipole layers between amorphous silica and largely crystalline hafnia", "design": {"dopant": "Y", "codopant": "Zr", "share": 50}, "added_cations_1e14_per_cm2": {"Y": 3.63, "Zr": 3.63}, "method": "Learned potentials made this structure. NEP89 quenched the two films, and PET-MAD relaxed them, and then, with every mass set to 25 u, melted the middle of the stack at 5000 K, held it at 3200 K for 4.5 ps, cooled it to 1400 K in 9 ps and then to 100 K, and relaxed it. r²SCAN at 500 eV (PAW, Γ point, dipole correction) then relaxed it for up to 12 steps, towards 0.12 eV/Å. Atoms tagged 0 stayed where the potentials put them, and those tagged 2 moved as one body. The undoped stacks' and crystalline oxides' values were calculated beforehand in the DFT code, with the same PAW files. A threshold shift is the vacuum step of a blank, which is the same stack with a layer of HfO₂, less this stack's.", "check_against_measurements": "This method missed its check: for six elements, differences between mean shifts were 0.32 V off, where 0.25 was allowed and predicting no change gives 0.44. That supports a large change's direction, and not its size. The other quantities are unchecked. Measured with Y alone, in other stacks: −0.14 V for 0.1 nm of its oxide, and −0.22 V for 0.7 nm (Zheng et al., IEEE Transactions on Electron Devices, 2022). No measured shift was compared for Zr.", "limits": "There is no silicon channel, gate metal or fixed charge, and the layer was put at the interface by hand. The potentials have no explicit long-range electrostatics. PET-MAD's energies favour large dipoles more than r²SCAN's do, so it probably exaggerates differences between layers. The slab's free faces can set its gap. The melt's height is fixed by an assumed volume for each oxide, which the added thickness mostly repeats.", "note": "This is one small glass. Its step scatters from glass to glass by 0.6 to 1.2 V, depending on the layer, so only the mean of many is a prediction. A state's shares are as the DFT code divides it among the atoms, and another division would give other shares.", "zero_of_the_shifts": "The blank only adds HfO₂ to HfO₂, which should shift nothing, yet its vacuum step lies 0.26 ± 0.05 V from that of the stack with no layer, for an unknown cause. So the zero of these shifts is unsure by about that much, and those from the blank were mostly more negative than the measured ones.", "threshold_shift_of_all_cells_V": {"mean": -0.286, "standard_error": 0.068, "cells": 128, "mean_from_the_stack_with_no_layer": -0.021}, "r2SCAN": {"vacuum_step_hafnia_less_silica_eV": -1.973, "slab_gap_eV": 4.375, "highest_filled_state_shares": {"O": 0.95, "Si": 0.01, "Hf": 0.01, "Y": 0.01, "Zr": 0.01}, "lowest_empty_state_shares": {"O": 0.39, "Si": 0.0, "Hf": 0.6, "Y": 0.0, "Zr": 0.0}, "threshold_shift_V": 0.683, "largest_force_left_eV_per_angstrom": 0.111, "dopants": {"Y": {"effective_coordination_number": 5.62, "oxygen_bond_angstrom": 2.291, "share_of_its_oxygens_on_Si": 0.26, "share_of_its_oxygens_on_Hf": 0.58}, "Zr": {"effective_coordination_number": 4.92, "oxygen_bond_angstrom": 2.044, "share_of_its_oxygens_on_Si": 0.28, "share_of_its_oxygens_on_Hf": 0.56}}, "Si_O_Si_bridges": 44, "oxygens_on_one_Si": 8, "O_O_bonds": 0}, "structure_from_the_learned_potentials": {"cell_angstrom": [10.5, 10.5, 29.0], "elements": "O O O Si O Si Si Si Si O O O Si O O Si O O Si O Si O O Si O Si O Si O Si O O O O O Si O O Si O Si O O O O O O Si O O O O O O O Si O Si Si Si Si O Si O O O O O Si O O O O Hf O Hf Hf O O O O O O O O O Hf Hf O O O Hf O Hf O O O O Hf O Hf O O O Hf O Hf Hf O O O O Hf Hf Hf O Hf Hf O Hf O O O Hf Hf Hf O O O Hf O Hf O O O O O O O O Hf O O O O Y O Zr O O Y O O O O O Zr O O Y Zr O Y O O Zr", "tags": "1010011110010111110000110000100011111101010100100001000111101011010101002212212212222111212111222221221121112122122111121111221212211121211112221111111111111111111111", "positions_angstrom": [[2.592, 7.258, 12.412], [8.64, 5.703, 7.466], [1.848, 9.696, 9.024], [5.654, 4.928, 6.656], [6.681, 10.021, 8.766], [5.412, 0.461, 8.707], [2.437, 5.725, 11.899], [3.263, 8.68, 12.071], [1.598, 4.828, 9.204], [6.353, 4.644, 8.103], [8.553, 8.902, 7.348], [2.607, 5.538, 10.275], [1.719, 0.686, 8.447], [7.393, 0.763, 11.544], [9.373, 6.902, 11.588], [8.932, 0.56, 11.057], [5.22, 1.242, 10.122], [9.614, 2.004, 10.768], [2.967, 1.622, 5.878], [2.766, 3.223, 5.567], [8.082, 9.222, 8.845], [2.188, 3.916, 7.936], [7.854, 7.806, 9.614], [0.675, 2.441, 10.806], [8.873, 7.211, 5.319], [7.969, 4.474, 8.313], [9.904, 9.843, 5.307], [2.728, 4.519, 6.521], [0.911, 5.323, 12.372], [0.227, 0.651, 5.848], [0.451, 7.987, 6.689], [4.494, 1.259, 5.385], [9.846, 6.404, 14.151], [9.068, 10.149, 9.719], [6.946, 5.874, 11.27], [3.171, 8.803, 8.909], [1.557, 1.579, 9.762], [7.169, 8.284, 12.103], [8.563, 2.838, 5.925], [5.072, 1.533, 12.744], [8.208, 5.837, 5.895], [8.393, 4.374, 9.833], [2.876, 1.287, 7.472], [6.609, 3.235, 11.445], [8.455, 3.114, 7.539], [5.592, 3.574, 5.791], [2.399, 9.893, 12.721], [9.53, 8.482, 6.135], [0.432, 0.506, 7.464], [6.58, 5.996, 5.848], [1.726, 0.815, 5.186], [3.603, 8.536, 10.47], [4.114, 5.325, 6.782], [0.811, 6.047, 8.475], [7.326, 1.817, 5.51], [7.851, 7.216, 11.108], [4.707, 8.837, 12.916], [6.039, 1.698, 11.475], [6.204, 8.28, 13.374], [1.43, 6.865, 7.223], [7.68, 4.416, 11.292], [1.761, 5.754, 6.072], [9.887, 5.774, 12.658], [0.663, 3.904, 10.124], [8.563, 4.352, 5.24], [6.026, 6.92, 14.212], [5.712, 1.647, 7.624], [4.306, 9.811, 8.323], [5.797, 2.002, 6.053], [9.84, 10.386, 12.19], [2.737, 7.598, 7.853], [9.898, 2.016, 5.544], [8.193, 3.031, 22.001], [9.667, 10.03, 23.385], [4.434, 8.377, 19.15], [9.668, 3.03, 23.385], [1.829, 8.28, 22.282], [9.818, 8.609, 19.374], [0.463, 4.778, 23.753], [2.942, 6.53, 21.998], [6.787, 1.33, 20.229], [5.664, 6.532, 21.804], [8.522, 1.281, 23.814], [3.27, 4.78, 23.812], [8.191, 6.533, 22.002], [3.977, 1.971, 15.365], [5.193, 2.911, 19.616], [2.932, 8.376, 17.426], [0.462, 8.281, 23.756], [9.024, 3.292, 19.177], [5.662, 10.03, 21.804], [5.574, 9.982, 19.693], [6.685, 6.601, 17.909], [0.469, 6.684, 19.634], [0.416, 3.029, 21.797], [5.711, 1.28, 23.761], [2.945, 3.03, 21.997], [8.522, 8.282, 23.814], [4.416, 3.029, 23.388], [1.309, 2.232, 12.324], [7.08, 1.281, 22.289], [3.269, 1.281, 23.811], [6.628, 2.862, 18.145], [1.603, 6.688, 18.031], [7.081, 4.781, 22.288], [6.543, 1.392, 15.544], [5.444, 6.453, 19.624], [0.739, 10.055, 19.71], [0.413, 10.029, 21.798], [6.861, 8.165, 20.154], [0.414, 6.531, 21.799], [8.523, 4.783, 23.813], [8.14, 8.133, 18.442], [7.078, 8.282, 22.291], [1.832, 4.778, 22.282], [4.394, 1.043, 19.439], [5.575, 2.932, 16.293], [2.789, 1.18, 16.985], [9.761, 0.954, 19.706], [4.413, 10.03, 23.388], [4.266, 4.833, 19.364], [6.792, 4.879, 20.039], [4.038, 2.825, 17.723], [8.03, 4.711, 18.08], [1.83, 1.281, 22.281], [9.667, 6.531, 23.385], [1.691, 8.274, 20.212], [5.711, 4.78, 23.758], [1.794, 10.079, 17.995], [4.414, 6.529, 23.388], [5.666, 3.029, 21.803], [8.16, 1.406, 18.672], [4.105, 6.704, 17.096], [7.164, 10.038, 18.313], [3.269, 8.28, 23.81], [3.901, 9.982, 16.516], [0.462, 1.281, 23.753], [1.7, 1.329, 20.226], [1.219, 4.743, 19.998], [8.864, 8.378, 16.592], [0.438, 2.853, 19.666], [2.941, 10.03, 21.998], [8.191, 10.031, 22.001], [5.71, 8.28, 23.763], [4.392, 4.552, 15.592], [4.905, 0.216, 14.454], [3.454, 4.772, 12.656], [10.455, 7.77, 15.446], [6.711, 9.426, 14.397], [1.579, 4.053, 15.539], [2.829, 3.273, 13.931], [10.25, 9.484, 14.584], [9.446, 4.299, 16.754], [9.188, 1.328, 16.973], [8.852, 4.506, 12.441], [9.74, 1.713, 14.405], [10.479, 2.787, 15.989], [1.862, 8.018, 15.8], [6.863, 4.566, 16.292], [8.404, 0.137, 15.299], [0.725, 0.439, 13.484], [1.278, 2.607, 17.806], [2.734, 4.796, 17.351], [1.587, 1.236, 15.368], [9.148, 6.262, 18.804], [5.625, 6.098, 15.946]]}, "structure_after_r2SCAN": {"cell_angstrom": [10.5, 10.5, 29.0], "elements": "O O O Si O Si Si Si Si O O O Si O O Si O O Si O Si O O Si O Si O Si O Si O O O O O Si O O Si O Si O O O O O O Si O O O O O O O Si O Si Si Si Si O Si O O O O O Si O O O O Hf O Hf Hf O O O O O O O O O Hf Hf O O O Hf O Hf O O O O Hf O Hf O O O Hf O Hf Hf O O O O Hf Hf Hf O Hf Hf O Hf O O O Hf Hf Hf O O O Hf O Hf O O O O O O O O Hf O O O O Y O Zr O O Y O O O O O Zr O O Y Zr O Y O O Zr", "tags": "1010011110010111110000110000100011111101010100100001000111101011010101002212212212222111212111222221221121112122122111121111221212211121211112221111111111111111111111", "positions_angstrom": [[2.538, 7.172, 12.347], [8.64, 5.703, 7.466], [1.881, 9.707, 9.047], [5.654, 4.928, 6.656], [6.681, 10.021, 8.766], [5.411, 0.451, 8.684], [2.451, 5.619, 11.871], [3.335, 8.517, 11.99], [1.573, 4.802, 9.188], [6.353, 4.644, 8.103], [8.553, 8.902, 7.348], [2.608, 5.465, 10.252], [1.719, 0.686, 8.447], [7.386, 0.718, 11.581], [9.481, 6.717, 11.466], [8.928, 0.521, 11.059], [5.211, 1.203, 10.114], [9.603, 1.973, 10.821], [2.967, 1.622, 5.878], [2.766, 3.223, 5.567], [8.082, 9.222, 8.845], [2.188, 3.916, 7.936], [7.902, 7.8, 9.611], [0.662, 2.411, 10.798], [8.873, 7.211, 5.319], [7.969, 4.474, 8.313], [9.904, 9.843, 5.307], [2.728, 4.519, 6.521], [0.954, 5.156, 12.37], [0.227, 0.651, 5.848], [0.451, 7.987, 6.689], [4.494, 1.259, 5.385], [9.798, 6.204, 14.065], [9.054, 10.188, 9.676], [6.993, 5.827, 11.224], [3.186, 8.795, 8.874], [1.55, 1.582, 9.744], [7.379, 8.17, 12.149], [8.563, 2.838, 5.925], [5.007, 1.501, 12.71], [8.208, 5.837, 5.895], [8.402, 4.304, 9.818], [2.876, 1.287, 7.472], [6.58, 3.187, 11.421], [8.455, 3.114, 7.539], [5.592, 3.574, 5.791], [2.628, 9.798, 12.714], [9.53, 8.482, 6.135], [0.432, 0.506, 7.464], [6.58, 5.996, 5.848], [1.726, 0.815, 5.186], [3.642, 8.438, 10.399], [4.114, 5.325, 6.782], [0.811, 6.047, 8.475], [7.326, 1.817, 5.51], [7.963, 7.128, 11.062], [4.815, 8.527, 12.757], [6.022, 1.649, 11.465], [6.282, 7.984, 13.298], [1.43, 6.865, 7.223], [7.673, 4.344, 11.261], [1.761, 5.754, 6.072], [9.917, 5.596, 12.578], [0.628, 3.876, 10.107], [8.563, 4.352, 5.24], [6.132, 6.544, 13.979], [5.712, 1.647, 7.624], [4.312, 9.804, 8.286], [5.797, 2.002, 6.053], [9.855, 10.232, 12.098], [2.737, 7.598, 7.853], [9.898, 2.016, 5.544], [8.134, 2.616, 21.746], [9.608, 9.616, 23.13], [4.429, 7.966, 18.914], [9.609, 2.616, 23.131], [1.77, 7.865, 22.027], [9.804, 8.201, 19.14], [0.403, 4.364, 23.498], [2.883, 6.115, 21.743], [6.73, 0.932, 19.976], [5.604, 6.117, 21.549], [8.462, 0.867, 23.559], [3.211, 4.366, 23.557], [8.132, 6.119, 21.747], [3.939, 1.599, 15.239], [5.189, 2.538, 19.355], [2.972, 8.009, 17.186], [0.403, 7.866, 23.501], [8.995, 2.886, 18.961], [5.603, 9.616, 21.55], [5.553, 9.59, 19.426], [6.684, 6.219, 17.656], [0.453, 6.282, 19.368], [0.357, 2.615, 21.543], [5.651, 0.865, 23.506], [2.885, 2.616, 21.742], [8.463, 7.868, 23.559], [4.357, 2.614, 23.133], [1.354, 2.111, 12.27], [7.02, 0.867, 22.034], [3.21, 0.866, 23.556], [6.632, 2.471, 17.896], [1.569, 6.321, 17.749], [7.022, 4.367, 22.033], [6.546, 1.078, 15.257], [5.436, 6.061, 19.376], [0.716, 9.638, 19.463], [0.354, 9.614, 21.544], [6.839, 7.766, 19.912], [0.355, 6.116, 21.544], [8.464, 4.368, 23.558], [8.128, 7.748, 18.198], [7.018, 7.867, 22.036], [1.772, 4.364, 22.027], [4.367, 0.631, 19.071], [5.599, 2.572, 16.06], [2.835, 0.818, 16.864], [9.745, 0.545, 19.441], [4.354, 9.615, 23.134], [4.25, 4.466, 19.147], [6.761, 4.456, 19.792], [4.059, 2.515, 17.519], [8.048, 4.316, 17.84], [1.771, 0.866, 22.027], [9.608, 6.116, 23.13], [1.671, 7.861, 19.964], [5.652, 4.365, 23.503], [1.794, 9.668, 17.769], [4.355, 6.114, 23.133], [5.606, 2.615, 21.549], [8.145, 1.007, 18.425], [4.121, 6.316, 16.839], [7.144, 9.647, 18.087], [3.21, 7.866, 23.555], [3.946, 9.62, 16.333], [0.402, 0.867, 23.498], [1.672, 0.919, 19.977], [1.192, 4.347, 19.758], [8.894, 8.13, 16.405], [0.41, 2.454, 19.424], [2.882, 9.616, 21.743], [8.131, 9.617, 21.746], [5.65, 7.866, 23.508], [4.442, 4.172, 15.329], [4.838, -0.107, 14.26], [3.52, 4.703, 12.593], [10.515, 7.54, 15.308], [6.628, 9.074, 14.429], [1.654, 3.669, 15.315], [3.02, 3.024, 13.696], [10.318, 9.227, 14.4], [9.512, 3.942, 16.581], [9.158, 0.986, 16.728], [8.852, 4.361, 12.395], [9.776, 1.462, 14.204], [10.55, 2.449, 15.789], [1.95, 7.693, 15.536], [6.897, 4.195, 16.062], [8.407, -0.16, 15.035], [0.79, 0.228, 13.377], [1.315, 2.25, 17.609], [2.746, 4.437, 17.105], [1.558, 0.834, 15.274], [9.123, 5.88, 18.572], [5.661, 5.727, 15.701]]}, "run_times": ["melt and quench of 2 cells with the learned potential PET-MAD, 64 runs (166 atoms): 2,063 to 6,118 s each on 4 vCPUs (AMD EPYC, Intel Xeon).", "r²SCAN relaxation, 128 runs (166 atoms): 125 to 1,102 s each on 16 vCPUs (AMD EPYC, Intel Xeon).", "HSE06 single point, 4 runs (166 atoms): 423 to 1,475 s each on 16 vCPUs (AMD EPYC, Intel Xeon)."]}